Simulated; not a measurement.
{"formula": "C16H14CaO8", "space_group": "C2/c", "property": "band gap under pressure", "method": {"name": "r²SCAN+rVV10, from cells of slightly less and more volume with the shape and atoms relaxed, at 0 K", "program": "dft", "known_error": "In our tests of r²SCAN on nine mostly stiff crystals without moments, the gap's dE/d ln V was on average 1.0 eV from the measured one and its dE/dP 7 meV per GPa, though a soft crystal's error per GPa can be many times that."}, "notes": ["Its molecules, chains or layers are only weakly bound to one another, so the modulus, and any slope per GPa, is rough.", "The remaining notes are on the crystal's structure and ground state.", "The gap in r²SCAN+rVV10 is typically 20 to 30% too narrow, by our tests."], "caution": "Some of these results are doubtful; see the notes after them.", "values": {"gap_slope_with_pressure_meV_per_GPa": -185, "gap_slope_with_log_volume_eV": 2.52, "least_direct_gap_slope_with_log_volume_eV": null, "hydrostatic_bulk_modulus_GPa": 13.6}, "structure": {"cell": {"a": 18.269, "b": 11.159, "c": 7.776, "beta": 95.66}, "sites": [["Ca", "4e", 0, 0.0509, 0.25], ["H", "8f", 0.0284, 0.3232, 0.0685], ["H", "8f", 0.074, 0.469, 0.6236], ["H", "8f", 0.0866, 0.1716, 0.5242], ["H", "8f", 0.1273, 0.2127, 0.3661], ["H", "8f", 0.1915, 0.4044, 0.5168], ["H", "8f", 0.2137, 0.1344, 0.7644], ["H", "8f", 0.2368, 0.0487, 0.1425], ["C", "8f", 0.0791, 0.353, 0.0206], ["C", "8f", 0.0855, 0.1525, 0.8835], ["C", "8f", 0.1049, 0.469, 0.0513], ["C", "8f", 0.1177, 0.2738, 0.9243], ["C", "8f", 0.1709, 0.5058, 0.992], ["C", "8f", 0.184, 0.3109, 0.863], ["C", "8f", 0.2106, 0.4264, 0.9008], ["C", "8f", 0.229, 0.2298, 0.7679], ["O", "8f", 0.0569, 0.0958, 0.9991], ["O", "8f", 0.0793, 0.1926, 0.4011], ["O", "8f", 0.0868, 0.1122, 0.7318], ["O", "8f", 0.2186, 0.2352, 0.3039]], "relaxed_in": "r²SCAN+rVV10", "starting_structure": "a measured one from the Crystallography Open Database"}, "ground_state": {"method": "r²SCAN+rVV10", "program": "dft", "energy_above_hull_meV_per_atom": 184, "band_gap_eV": 3.13, "magnetic_order": "none"}, "notes_on_the_results": {"notes": ["With 2% less and more volume (steps of 0.02 in ln V), and the shape and atoms relaxed, the pressure changes by +0.29 and −0.25 GPa, which is a bulk modulus of 13.6 GPa. Each 1% of volume changes a by 0.51%, b by 0.26% and c by 0.17%, and the angles too.", "The r²SCAN+rVV10 gap changes by −52 meV when squeezed and by +48 meV when stretched, so dE/d ln V is 2.52 eV and dE/dP is −185.3 meV per GPa.", "The least direct gap changes by −51 meV when squeezed and by +37 meV when stretched. Those make no single slope. The squeezed side alone gives a dE/d ln V of 2.56 eV and the stretched side 1.83, and neither counts as a result.", "The remaining notes are on the crystal's structure and ground state.", "Its volume ends 6% smaller than in the measured structure from which it began. The calculation leaves out thermal and zero-point expansion."]}, "run_times": {"this_property": ["r²SCAN+rVV10 relaxation in a fixed cell, 9 runs (78 atoms, 50 k-points): from 20 s (1 step) to 1.9 min (9 steps) on 16 vCPUs, summing to 10 min.", "r²SCAN+rVV10 single point with band energies, 3 runs (78 atoms, 12 k-points): from 17 s (bands at 29 k-points) to 35 s (bands at 28 k-points) on 16 vCPUs (Intel Xeon), summing to 81 s.", "Together these used 3.1 vCPU-hours."]}}